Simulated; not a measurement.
{"property": "binding of a point defect to a dislocation", "host": "Si", "host_structure": "diamond-cubic", "dislocation": "perfect 60° dislocation", "burgers_vector": "1/2⟨110⟩, 3.85 Å long", "line": "⟨110⟩", "glide_plane": "{111}", "form": "glide set, with a 5/7 ring and its core atoms paired along the line (rings as seen along the line)", "defect": "interstitial Ga", "series": ["Interstitials at the perfect 60° dislocation (glide set) in Si, by defect", "Interstitial Ga at the dislocations of Si, by dislocation", "Interstitial Ga at the perfect 60° dislocation (glide set) in diamond-cubic elements, by host"], "definition": "The defect's energy in the perfect crystal less that at its best place found at the core, each over the same cell without it, so that a positive value means attraction. The defect is defined by the atoms added and removed, and may take any shape. The main value has the Fermi level at the middle of each method's own gap, and on each side the charge that HSE06 makes stable there, among those found. The cores' own bands keep their filling.", "cell": "A periodic cell of 576 atoms, 15.4 Å long along the line, has two straight dislocations of opposite sign. Each lies 18 Å from the nearest other, and the cell was strained to cancel its mean stress, except along the line. They were begun undissociated, and the cell is too small for widely split partials. One dislocation takes the defect.", "method": "Plane-wave PAW DFT in our DFT code, at 0 K, with no vibrations or spin–orbit coupling. Every run has a cutoff of 330 eV (the middle of its fade, and below the program's default for many elements) and Gaussian smearing of 0.01 eV. r²SCAN relaxed the structures, at its own lattice. The values in HSE06 and a dielectric-dependent r²SCAN hybrid (8.5% exact exchange, which is 1/ε∞ in r²SCAN) are single points on those. Each supercell's energy follows our DFT code's search for lower electronic states, magnetic ones included. The reference is a perfect supercell of 576 atoms with the same length along the line. Forces are under 0.02 eV/Å, at the k-point (¼, ¼, ¼). Charged cells have Kumagai and Oba's correction, with r²SCAN's static permittivity (a mean of 11.7), and the two cells are aligned by the potential at the atoms farthest from the cores. A charge counts only where our own test finds its carriers bound to the defect, and not spread through the cell or along a core. A carrier that only a hybrid's own relaxation would trap is missed.", "search": "At the core the learned potential PET-MAD made 96 relaxations, from unlike hollows and other places and from random leaps. At each charge of the main search another learned potential relaxed 76 starts. In 48 more in all, the interstitial had changed places with a near atom. DFT relaxed 11 structures: the lowest of those, and at other charges its own lowest. The perfect crystal was searched likewise, with 10 in DFT.", "known_errors": "This kind of calculation missed its small check against measurements. In Si, r²SCAN binds neutral O 44% and neutral B 90% more strongly than measured, and neutral Au 53% more weakly, though measurements average over sites. A weaker check of sites, mostly against images of nitride alloys, passed with 9 of 10: in eight cases in GaN, AlN and diamond (four from one experiment) r²SCAN puts the solute on the observed side of the core, as its size alone would, and in GaN it picks the dislocation that gathers more Al, but not the one that gathers more Mg. Binding energies in other hosts, and the charge levels, are unchecked. In 15 repeats, a cell with 1.8 times the atoms changed r²SCAN's binding by 0.025 eV (3%) on average, and by up to 0.08 eV (20%) for a charged dopant in GaAs. In 5, a longer line changed it by 0.016 eV (1%) on average. In 29 random cases, two searches from different seeds, one twice as wide and neither with exchanges of atoms, gave main values within 0.05 eV in 25. For a vacancy and an interstitial in SiC they differed by 0.6 and 0.7 eV (19 and 66%). In 6 cases the energy at some charge differed by over 0.1 eV, so the other charges and the levels are less sure. On 67 bindings in 14 semiconductors, r²SCAN in VASP differed by 0.024 eV (2%) on average, and at most by 0.18 eV (43%), for Cu in InP. That leaves out five in which VASP ended in another spin state, and those in which it gave no value. In 58 tests of r²SCAN, PBEsol and RPBE on small cells, these settings gave forces within 0.5% of those at 600 eV with the default cores.", "doubts": ["Some of these results are doubtful; see the notes after them."], "charge": {"at_the_core": 1, "in_the_perfect_crystal": 1}, "binding_energy_eV": {"r²SCAN": 1.67, "HSE06": 1.83, "dielectric-dependent r²SCAN hybrid": 1.71}, "agreement": "All find attraction. They span 0.16 eV, or 9% of their mean size.", "second_code": {"about": "r²SCAN single points on the same structures and k-points, in VASP at 520 eV with its own PAW files and from the same starting moments, with the charge +1 on both sides.", "binding_eV": {"VASP": 1.68, "our DFT code": 1.67}}, "by_charge": {"+3": {"r²SCAN at the core": "leaves holes in a band", "r²SCAN in the perfect crystal": "leaves holes in a band"}, "+1": {"r²SCAN at the core": "12 Si at 2.75–3.43 Å, 0.0 μB", "r²SCAN in the perfect crystal": "10 Si at 2.48–2.79 Å, 0.0 μB", "binding_eV": {"r²SCAN": 1.67, "HSE06": 1.83}}, "0": {"r²SCAN at the core": "leaves electrons in a band", "r²SCAN in the perfect crystal": "leaves electrons in a band"}, "−1": {"r²SCAN at the core": "leaves electrons in a band", "r²SCAN in the perfect crystal": "5 Si at 2.32–2.64 Å, 0.0 μB, and metastable, as freeing carriers to a band gains 0.50 eV"}, "−3": {"r²SCAN at the core": "not calculated", "r²SCAN in the perfect crystal": "leaves electrons in a band"}}, "charge_levels": {"about": "Transitions between the charges that count, in eV above the perfect crystal's valence edge, so with no shallow, hydrogen-like ones. HSE06 has only the charges that r²SCAN makes stable in or near its gap, at the core or in the crystal. The core's are given only within the window in which the clean core stays neutral, as judged by the clean array's bands and by opening a bond to trap two carriers.", "r²SCAN": {"crystal's_gap": 0.77, "in_the_perfect_crystal": "none found", "window": [0.21, 0.34], "at_the_core": "none found", "binding_eV_with_the_Fermi_level_at_the_window's_ends": [1.67, 1.67]}, "HSE06": {"crystal's_gap": 1.15, "in_the_perfect_crystal": "none found", "window": [0.23, 0.73], "at_the_core": "none found", "binding_eV_with_the_Fermi_level_at_the_window's_ends": [1.83, 1.83]}}, "by_place": {"about": "r²SCAN's binding at each unlike place that it relaxed, with the charge +1 there and in the perfect crystal.", "columns": ["x from the core's middle (Å)", "y", "the clean site's volume (% over the crystal's)", "nearest atoms", "binding (eV)"], "rows": [[-0.4, -0.8, 6.6, "12 Si at 2.75–3.43 Å", 1.67], [-0.5, 0.2, 1.4, "4 Si at 2.33–2.54 Å", 1.27], [0.4, -1.8, 6.7, "10 Si at 2.62–3.21 Å", 1.16]]}, "structures_in_r²SCAN": {"about": "Of the main states. Atoms are given in Å from the guest, with z along the line, and at the core y normal to {111}. The crystal's nearest neighbours are 2.36 Å apart. An interstitial's clean site is the six nearest atoms of the clean cell. A Löwdin charge depends on its basis, and suits only a comparison of the two places.", "clean_core": {"period_ang": 7.7, "in_7.70_ang_of_line": {"rings_of_3_4_5_or_7_atoms": {"5": 5, "7": 6}, "atoms_without_their_four_usual_neighbours": {}}, "shortest_and_longest_bonds_ang": {"Si–Si": [2.28, 2.54]}, "least_and_greatest_bond_angle_deg": [91, 138]}, "at_the_core": {"ang_from_the_core's_middle": 0.9, "side": "away from the extra half-plane (stretched)", "clean_site's_Voronoi_volume_percent_over_the_crystal's": 6.6, "electron's_potential_energy_at_the_clean_site_over_the_far_atoms'_eV": -0.16, "nearest_atoms": "12 Si at 2.75–3.43 Å", "host_atoms_that_moved_over_0.3_bonds": 0, "Lowdin_charge_e": 0.08, "moment_added_to_the_cell_muB": 0.0, "charge_correction_eV": 0.06, "atoms": ["Ga 0.00 0.00 0.00", "Si 1.97 1.16 -1.53", "Si -2.03 0.11 1.95", "Si -2.04 0.14 -2.01", "Si -0.16 -2.90 0.22", "Si 2.91 0.14 0.43", "Si -0.15 1.32 2.65", "Si -0.19 1.37 -2.71", "Si -1.45 -2.20 -1.78", "Si 2.30 -2.21 0.41", "Si -3.17 0.93 -0.08", "Si -1.46 -2.22 2.10", "Si 2.15 1.09 2.44", "Si -0.52 3.41 1.53"]}, "in_the_perfect_crystal": {"nearest_atoms": "10 Si at 2.48–2.79 Å", "host_atoms_that_moved_over_0.3_bonds": 0, "Lowdin_charge_e": -0.04, "moment_added_to_the_cell_muB": 0.0, "charge_correction_eV": 0.06, "atoms": ["Ga 0.00 0.00 0.00", "Si -1.18 0.83 -2.02", "Si -1.17 0.83 2.02", "Si 2.34 0.83 0.00", "Si 0.00 -2.48 0.00", "Si 2.27 -1.60 0.00", "Si 1.13 1.61 -1.96", "Si -1.14 -1.60 -1.96", "Si 1.13 1.61 1.97", "Si -1.14 -1.60 1.96", "Si -2.27 1.61 0.00"]}}, "notes_on_the_results": {"doubts": ["In r²SCAN the clean cell would itself take up charge at that Fermi level, so the neutral line isn't the true reference there."]}, "run_times": ["r²SCAN relaxation of the host alone in the dipole's cell, with a search for lower electronic states, in our DFT code (576 atoms): 521 s on 32 vCPUs (Intel Xeon).", "a search of a defect's sites and shapes, with the learned potential PET-MAD, 2 runs (576 atoms): 298 to 480 s each on 16 vCPUs (AMD EPYC, Intel Xeon).", "r²SCAN relaxation of the defect in the dipole's cell, with a search for lower electronic states, in our DFT code, 11 runs (577 atoms): 28 to 122 s each on one H100.", "relaxations with a learned potential, and not DFT, 12 runs (577 atoms): 6 to 13 s each on one shared H100.", "HSE06 single point of the defect in the dipole's cell, with a search for lower electronic states, in our DFT code (577 atoms): 48 s on one H100.", "HSE06 single point of the host alone in the dipole's cell, with a search for lower electronic states, in our DFT code (576 atoms): 46 s on one H200.", "r²SCAN relaxation of carriers that the clean core traps, in the dipole's cell, with a search for lower electronic states, in our DFT code, 2 runs (576 atoms): 480 to 506 s each on 32 vCPUs (AMD EPYC).", "dielectric-dependent r²SCAN hybrid single point of the defect in the dipole's cell, with a search for lower electronic states, in our DFT code (577 atoms): 61 s on one H100.", "dielectric-dependent r²SCAN hybrid single point of the host alone in the dipole's cell, with a search for lower electronic states, in our DFT code (576 atoms): 60 s on one H200.", "r²SCAN relaxation of the host alone in the perfect supercell, with a search for lower electronic states, in our DFT code (576 atoms): 321 s on 32 vCPUs (AMD EPYC).", "r²SCAN relaxation of the defect in the perfect supercell, with a search for lower electronic states, in our DFT code, 10 runs (577 atoms): 26 to 64 s each on one H100.", "HSE06 single point of the defect in the perfect supercell, with a search for lower electronic states, in our DFT code, 2 runs (577 atoms): 47 to 56 s each on one H100.", "HSE06 single point of the host alone in the perfect supercell, with a search for lower electronic states, in our DFT code (576 atoms): 47 s on one H100.", "dielectric-dependent r²SCAN hybrid single point of the defect in the perfect supercell, with a search for lower electronic states, in our DFT code (577 atoms): 60 s on one H100.", "dielectric-dependent r²SCAN hybrid single point of the host alone in the perfect supercell, with a search for lower electronic states, in our DFT code (576 atoms): 56 s on one H200."]}